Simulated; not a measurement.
{"formula": "ZnGaAlO4", "space_group": "Imma", "property": "point defect", "of": {"defect": "Ga vacancy"}, "method": {"name": "r²SCAN supercell at one k-point, searched from several starting structures in PBEsol, corrected for its size, and set against HSE06's band edges", "program": "VASP 6.6.1, with our DFT code for the band edges and the permittivity, and pydefect 0.10.1 for the correction", "known_error": "This sort of defect wasn't checked systematically, but donors' levels deeper than 0.1 eV were 0.4 eV from measured ones on average, and anion vacancies' 0.6 eV, and localised holes were up to 0.8 eV too deep; formation energies were 0.5 eV off for Schottky and Frenkel pairs, nearly all in halides, and a like calculation of neutral oxygen vacancies was 0.8 eV off."}, "notes": ["Charges from +3 to −3 were calculated, in a supercell of 84 atoms whose images lie 10.0 Å apart. There, at one mean-value k-point, away from Γ, VASP relaxed 55 defect structures with PBEsol, and then, with r²SCAN, the best at each charge that the defect held. A relaxation stops, often at its first step in the second functional, once it is predicted to gain under 4 meV more in the first or 8 meV in the second, and that gain is counted. One that runs out of steps may have up to 50 meV left. The size correction (after Kumagai and Oba) uses a static permittivity of 9.4 to 9.7 by axis.", "At a charge of −1 or above, the vacancy's holes can bond the anions around it in many ways. So further starting structures brought those anions together, or moved one towards the empty site. The most promising new structures, if any, were also relaxed in r²SCAN, and count where it finds them clearly lower. A still lower one isn't ruled out.", "The remaining notes are on the crystal's structure and ground state.", "The gap in r²SCAN is typically 20 to 30% too narrow, by our tests."], "caution": "Some of these results are doubtful; see the notes after them.", "values": {"host_band_gap_eV": 5.1, "stable_charges": null, "transition_levels": [{"charges": "-1/-2", "above_valence_band_eV": null, "below_conduction_band_eV": null}, {"charges": "-2/-3", "above_valence_band_eV": 2.98, "below_conduction_band_eV": 2.12, "kind": "hole localised at the defect"}], "formation_energy_with_fermi_level_at_valence_band_top_eV": {"-1": null, "-2": 9.36, "-3": 12.34}, "formation_energy_with_fermi_level_in_mid_gap_eV": 4.26, "growth_for_these_energies": {"favours_the_defect": "most", "chemical_potentials_from_elements_at_0_K_eV": {"Ga": -3.76}, "in_equilibrium_with": ["the phases into which the crystal would decompose, in its place", "O₂ gas at 1000 K and 1 bar", "solid ZnGa₂O₄ from the Materials Project", "solid ZnO from the Materials Project"]}, "opposite_growth": {"chemical_potentials_from_elements_at_0_K_eV": {"Ga": -0.03}, "in_equilibrium_with": ["the phases into which the crystal would decompose, in its place", "elemental Zn", "solid ZnGa₂O₄ from the Materials Project", "solid GaO from our own calculations"], "adds_to_formation_energy_eV": 3.72}, "unpaired_electrons": {"-2": 1, "-3": 0}, "capture_of_a_carrier": {"charge_before": -2, "captures": "electron", "zero_phonon_line_eV": 2.12, "relaxation_energy_eV": 1.13, "mean_phonon_energy_meV": 67, "huang_rhys_factor": 16.8, "classical_barrier_to_nonradiative_capture_eV": 0.22, "emission_peak_if_radiative_eV": 0.99, "emission_width_at_300_K_eV": 0.7}}, "structure": {"cell": {"a": 5.76, "b": 5.835, "c": 8.22}, "sites": [["Zn", "4e", 0, 0.25, 0.6266], ["Ga", "4a", 0, 0, 0], ["Al", "4c", 0.25, 0.25, 0.25], ["O", "8h", 0, 0.0309, 0.2414], ["O", "8i", 0.2298, 0.25, 0.0176]], "relaxed_in": "r²SCAN", "starting_structure": "a calculated one from the Alexandria database"}, "ground_state": {"method": "r²SCAN", "program": "our DFT code", "energy_above_hull_meV_per_atom": 8, "magnetic_order": "none"}, "notes_on_the_results": {"notes": ["Aligned by the mean electrostatic potential, HSE06's valence-band top lies 0.88 eV below r²SCAN's, and its conduction-band bottom 0.29 eV above r²SCAN's, whose gap is 3.93 eV with the supercell's settings. Unless it is said below, a deep level stays put while those edges move, so its depth changes by that edge's shift.", "At the level (−2/−3) the hole is localised on a single O (one with 2 Al and 1 Zn neighbours). Its energy is taken from the orbital that it empties, in the distorted cell with that orbital filled, since r²SCAN would spread it out, and moves with the valence-band top from r²SCAN to HSE06.", "At a charge of −3, its 6 nearest O (at first 1.98 Å away) move about 0.2 Å outwards. At a charge of +3, one O atom nearby moves 2.4 Å, into the empty site, and then has 1 O at 1.30 Å. At a charge of −2 the defect has the localised hole. 75% of its orbital is on one O. The O's 2 bonds to Al, of 1.82 Å, lengthen by 0.13 Å, and its bond to Zn, of 1.88 Å, lengthens by 0.09 Å.", "These energies put the crystal 8 meV per atom above its competing phases of other formulas, which is within the functional's error, so it is taken as level with them, which narrows the chemical potentials' range or fixes them.", "At a charge of −2 the defect can capture an electron from the conduction-band bottom, which frees 2.12 eV. The atoms then move, by 1.5 amu^½ Å in mass-weighted distance, and give 1.13 eV to phonons, so the emission peaks at 0.99 eV. Of that relaxation, 0.43 eV is the correction for the cell's size, mostly for the ions' polarisation beyond it. The motion and its forces are only those within the cell. By the forces that set off that motion, the phonons' mean energy is 67 meV, and so the Huang–Rhys factor is 17. That makes the band 0.65 eV wide at half its height in the cold, and 0.70 eV at 300 K. The two states' parabolas cross 0.22 eV up, which is the classical barrier to capture without light. Any error in HSE06's gap passes into these energies. Stiff modes rule the phonons' mean energy, so the Huang–Rhys factor is a lower bound. In our tests in GaN, this method's emission peaks were 0.15 to 0.9 eV too low.", "This method gives each carrier all of its band edge's move from r²SCAN to HSE06, or none of it, though a carrier may really take a part. Carriers that several atoms near the defect share are given none, which may leave the calculated state too low at a charge of +3. So the energy at a charge of +3 turns on that, and isn't settled. That leaves the list of stable charges and the level (+3/−2) unsettled.", "These further numbers aren't settled. States at a charge of +2, +1, 0 and −1 aren't counted, since this method can't put a further, loosely held hole on the same footing as the trapped first one. If they are counted, then by r²SCAN's own states, at +3, +2, +1, 0, −1, −2 and −3, without the trapped one, (+3/+2) lies 0.22 eV inside the valence band, (+2/+1) lies 0.22 eV above the valence-band top, (+1/0) lies 0.98 eV above the valence-band top, (0/−1) lies 1.66 eV above the valence-band top and (−1/−2) lies 2.13 eV above the valence-band top.", "With the Fermi level at the valence-band top, Al on Ga's site and a distant vacancy of Al together seem to cost less, so there this vacancy may turn into such a pair. By this method a hole also traps itself in the perfect crystal, by 0.31 eV, so no more than the rest of its depth binds it to the defect. Whether a charge more positive than −1 is stable isn't known, since that turns on an energy that this method can't give.", "These numbers aren't settled, and are only for information. The charges that came out stable are +3, −2 and −3. With the Fermi level at the valence-band top, the formation energy came out at 4.86 eV at a charge of +3 and 9.11 eV or less at −1. A bound isn't a run's energy, but that of the next charge with a weakly bound carrier added. Counted from the valence-band top, the runs put the level (+3/−2) at 0.90 eV.", "O₂ is taken as no richer than at 1000 K and 1 bar, and all else is at 0 K. With the Fermi level less than 0.99 eV below the conduction-band bottom its energy is below zero, so it would form until it had pushed the Fermi level back.", "The size correction reaches 2.6 eV, so the energy at a charge of −3 is less sure. Only the nearest neighbours are listed, so longer bonds may be left out. HSE06 often makes so wide a gap too narrow, by a few tenths of an eV or, in the widest, by over 2 eV, so levels may lie further from one edge or both than is given, and one just inside the true gap may be missed. The edges' error also passes into the formation energies of charged states, and of those with a shallow or localised carrier."]}, "run_times": {"this_property": ["Our DFT code, r²SCAN single point (14 atoms, 4×4×4 k-mesh): 5 s on 4 vCPUs (Intel Xeon 6975P-C).", "Our DFT code, HSE06 single point with band energies (14 atoms, 48 k-points, bands at 2 k-points): 25 s on 16 vCPUs (Intel Xeon).", "Our DFT code, r²SCAN single point with band energies (14 atoms, 5×5×5 k-mesh, bands at 4 k-points): 9 s on 4 vCPUs (Intel Xeon 6975P-C).", "Our DFT code, r²SCAN DFPT Γ-point phonons, permittivity and Born charges with their ground state (14 atoms, 4×4×4 k-mesh, further k-points of its own for the field's response): 63 s on 4 vCPUs (Intel Xeon 6975P-C).", "pydefect, finite-size charge corrections, 71 runs: 1 to 4 s each on 4 vCPUs, summing to 2.7 min.", "Its runs, timed or not, include those on the perfect crystal, and any on an element, but not those behind its hull of competing phases."]}}